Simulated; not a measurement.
{"formula": "La3Ir8In", "space_group": "R3m", "property": "Mössbauer parameters", "of": {"nucleus": "193Ir"}, "method": {"name": "r²SCAN", "program": "dft", "known_error": "These runs use's own PAW data, which differ from the ground state's."}, "notes": ["Spin–orbit coupling is left out, which can move the gradients at and beside Ir and In. In our tests it moved some heavy elements' by next to nothing, and Bi's in Bi₂Se₃ by over half."], "structure": {"cell": {"a": 5.409, "c": 26.493}, "sites": [["La", "3a", 0, 0, 0], ["La", "3a", 0, 0, 0.127], ["La", "3a", 0, 0, 0.5053], ["Ir", "3a", 0, 0, 0.3142], ["Ir", "3a", 0, 0, 0.8143], ["Ir", "9b", 0.166, 0.834, 0.8993], ["Ir", "9b", 0.1681, 0.8319, 0.3965], ["In", "3a", 0, 0, 0.6287]], "relaxed_in": "r²SCAN", "starting_structure": "a calculated one from the Alexandria database"}, "values": {"sites": {"Ir1": {"isomer_shift_mm_per_s": 0.68, "quadrupole_splitting_mm_per_s": -3.25, "Vzz_1e21_V_per_m2": -21.1, "asymmetry": 0, "Vzz_axis": "along c"}, "Ir2": {"isomer_shift_mm_per_s": 1.03, "quadrupole_splitting_mm_per_s": -3.78, "Vzz_1e21_V_per_m2": -24.5, "asymmetry": 0, "Vzz_axis": "along c"}, "Ir3": {"isomer_shift_mm_per_s": 0.82, "quadrupole_splitting_mm_per_s": -3.34, "Vzz_1e21_V_per_m2": -21.6, "asymmetry": 0.09, "Vzz_axis": "at 33° to its shortest bond (to Ir)"}, "Ir4": {"isomer_shift_mm_per_s": 0.95, "quadrupole_splitting_mm_per_s": -4.0, "Vzz_1e21_V_per_m2": -25.9, "asymmetry": 0.13, "Vzz_axis": "at 35° to its shortest bond (to Ir)"}}, "mean_isomer_shift_mm_per_s": 0.88}, "ground_state": {"method": "r²SCAN", "program": "dft", "energy_above_hull_meV_per_atom": 53, "magnetic_order": "none"}, "notes_on_the_results": {"notes": ["The parameters are for atoms at rest. Velocities are for the γ ray of 73 keV. The splitting has the sign of eQVzz, for the ground level's tabulated quadrupole moment Q of +751 mb (Stone, IAEA, INDC(NDS)-0833, 2021). A site's number counts its element's sites in the structure's order.", "By Löwdin's projections in the DFT code, Ir2's d orbitals hold 7.97 electrons, and dxy + dx²−y² − (dxz + dyz)/2 − dz² is +0.29, with z along the axis of Vzz; Ir3's d orbitals hold 7.96 electrons, and dxy + dx²−y² − (dxz + dyz)/2 − dz² is +0.29, with z along the axis of Vzz; Ir4's d orbitals hold 7.97 electrons, and dxy + dx²−y² − (dxz + dyz)/2 − dz² is +0.27, with z along the axis of Vzz. These counts move charge from anions to cations, so they compare only between sites with like neighbours, and to about 0.03 electron. A positive imbalance makes Vzz more positive, but uneven p orbitals, which aren't counted, often outweigh it.", "The isomer shift is against Ir metal, from the density at the nucleus by a straight line that is fitted to the measured shifts of 7 sites. So few sites make the known error itself unsure, and five of them are complex ions, which we calculated in salts of our own choice."]}, "run_times": {"this_property": ["r²SCAN single point with electric field gradients (12 atoms, 864 k-points): 84 s on 4 vCPUs (Intel Xeon).", "r²SCAN single point with electric field gradients on a coarser k-mesh as a check (12 atoms, 500 k-points): 42 s on 4 vCPUs (Intel Xeon).", "r²SCAN single point (12 atoms, 500 k-points): 87 s on 4 vCPUs (Intel Xeon).", "Together these used 14 vCPU-minutes."]}}